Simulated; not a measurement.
{"formula": "BiCr2GeO8", "space_group": "Cmmm", "property": "magnetocrystalline anisotropy and orbital moments", "method": {"name": "r²SCAN with spin–orbit coupling, by second variation with a local stand-in for r²SCAN's exchange–correlation kernel in the spins' response", "program": "dft", "known_error": "On 20 ferromagnetic metals in our tests, given their measured structures and orders, it had the measured easy direction for 15 and the anisotropy constant within a factor of two for 10, but another order can reverse its sign."}, "notes": ["The finest k-mesh has 3,072 points, with 79 empty bands and a smearing of 0.1 eV.", "An element's sites are numbered as they come in the structure.", "The remaining notes are on the crystal's structure and ground state.", "r²SCAN+U can choose the wrong magnetic order, or give one to a crystal that really has none."], "caution": "The crystal's structure or ground state is in some doubt; see the notes after the results.", "values": {"anisotropy_constant_MJ_per_m3": null}, "structure": {"cell": {"a": 6.428, "b": 6.461, "c": 6.112}, "sites": [["Bi", "2a", 0, 0, 0], ["Cr", "4l", 0, 0.5, 0.2634], ["Ge", "2d", 0, 0, 0.5], ["O", "4g", 0.3197, 0, 0], ["O", "4h", 0.3028, 0, 0.5], ["O", "8n", 0, 0.1973, 0.2732]], "relaxed_in": "r²SCAN+U (U = 1 eV on Cr)", "starting_structure": "a calculated one from the Alexandria database"}, "ground_state": {"method": "r²SCAN+U", "program": "dft", "energy_above_hull_meV_per_atom": 103, "magnetic_order": "ferromagnetic"}, "notes_on_the_results": {"notes": ["None of the figures below is given as a value, since it is an oxide or a halide that comes out as a metal, which is often false and then spoils the anisotropy.", "Spin–orbit coupling is added to the collinear state by second variation. In r²SCAN the spin moments within atomic spheres are Cr 2.11, O2 −0.09 μB. This calculation leaves out the U, so its moments and gap differ from the ground state's. The net spin moment gives μ₀M = 0.46 T.", "The easiest direction comes out as b. Spins along a cost 0.050 meV per magnetic atom more, and along c, the hardest, 0.072. The barrier between the first two is K = 0.126 MJ/m³, to within about 0.003 from the k-points and their smearing.", "Orbital moments within atomic spheres, in second variation, with the spins along b and then along a, and positive where parallel to the atom's spin: Cr −0.036 and −0.030 μB.", "The remaining notes are on the crystal's structure and ground state.", "The crystal comes out as a metal with its U, which suits insulators: a U favours moments, and an order of charges or orbitals that would open a gap can be missed."]}, "run_times": {"this_property": ["r²SCAN single point with force-theorem magnetic anisotropy, 2 runs (12 atoms, 384 k-points, spin-polarised): 29 s and 2.6 min (3,072-point k-mesh for the non-self-consistent bands) on 16 vCPUs.", "pymatgen, Ewald sums of magnetic dipoles: 1 s on 4 vCPUs (AMD EPYC).", "Together these used 49 vCPU-minutes."]}}